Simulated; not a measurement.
{"material": "amorphous SiO₂/largely crystalline HfO₂ with an oxide layer of 50% Al and 50% Hg", "family": "dipole layers between amorphous silica and largely crystalline hafnia", "design": {"dopant": "Hg", "codopant": "Al", "share": 50}, "added_cations_1e14_per_cm2": {"Al": 3.63, "Hg": 3.63}, "method": "Learned potentials made this structure. NEP89 quenched the two films, and PET-MAD relaxed them, and then, with every mass set to 25 u, melted the middle of the stack at 5000 K, held it at 3200 K for 4.5 ps, cooled it to 1400 K in 9 ps and then to 100 K, and relaxed it. r²SCAN at 500 eV (PAW, Γ point, dipole correction) then relaxed it for up to 12 steps, towards 0.12 eV/Å. Atoms tagged 0 stayed where the potentials put them, and those tagged 2 moved as one body. The undoped stacks' and crystalline oxides' values were calculated beforehand in the DFT code, with the same PAW files. A threshold shift is the vacuum step of a blank, which is the same stack with a layer of HfO₂, less this stack's.", "check_against_measurements": "This method missed its check: for six elements, differences between mean shifts were 0.32 V off, where 0.25 was allowed and predicting no change gives 0.44. That supports a large change's direction, and not its size. The other quantities are unchecked. Measured with Al alone, in other stacks: +40 mV for each 10¹⁴/cm² (Suarez-Segovia et al., IEEE Electron Device Letters), and +0.12 V for 0.56 nm of its oxide (Zheng et al., IEEE Transactions on Electron Devices, 2022). No measured shift was compared for Hg.", "limits": "There is no silicon channel, gate metal or fixed charge, and the layer was put at the interface by hand. The potentials have no explicit long-range electrostatics. PET-MAD's energies favour large dipoles more than r²SCAN's do, so it probably exaggerates differences between layers. The slab's free faces can set its gap. The melt's height is fixed by an assumed volume for each oxide, which the added thickness mostly repeats.", "note": "This is one small glass. Its step scatters from glass to glass by 0.6 to 1.2 V, depending on the layer, so only the mean of many is a prediction. A state's shares are as the DFT code divides it among the atoms, and another division would give other shares.", "zero_of_the_shifts": "The blank only adds HfO₂ to HfO₂, which should shift nothing, yet its vacuum step lies 0.26 ± 0.05 V from that of the stack with no layer, for an unknown cause. So the zero of these shifts is unsure by about that much, and those from the blank were mostly more negative than the measured ones.", "threshold_shift_of_all_cells_V": {"mean": -0.323, "standard_error": 0.075, "cells": 103, "mean_from_the_stack_with_no_layer": -0.052}, "r2SCAN": {"vacuum_step_hafnia_less_silica_eV": -0.645, "slab_gap_eV": 0.832, "highest_filled_state_shares": {"O": 0.95, "Si": 0.0, "Hf": 0.05, "Al": 0.0, "Hg": 0.0}, "lowest_empty_state_shares": {"O": 0.53, "Si": 0.01, "Hf": 0.02, "Al": 0.01, "Hg": 0.44}, "threshold_shift_V": -1.18, "largest_force_left_eV_per_angstrom": 1.397, "dopants": {"Al": {"effective_coordination_number": 4.27, "oxygen_bond_angstrom": 1.8, "share_of_its_oxygens_on_Si": 0.4, "share_of_its_oxygens_on_Hf": 0.6}, "Hg": {"effective_coordination_number": 3.35, "oxygen_bond_angstrom": 2.262, "share_of_its_oxygens_on_Si": 0.33, "share_of_its_oxygens_on_Hf": 0.75}}, "Si_O_Si_bridges": 44, "oxygens_on_one_Si": 8, "O_O_bonds": 0}, "structure_from_the_learned_potentials": {"cell_angstrom": [10.5, 10.5, 29.0], "elements": "O Si O O O O O O Si Si O O O Si O O O Si O O Si O O O Si Si O Si Si Si Si O O O O O O Si Si O Si O Si O O O O O Si Si O O O Si O O O Si O O Si O Si O O Si Si O O O O O Hf O O O Hf O O O O O O O O O Hf O Hf O O O O O O O Hf O O O O O Hf O Hf O O O Hf O Hf Hf Hf O O O Hf O Hf Hf O O O Hf Hf O Hf O Hf O O Hf O O O Hf O Hf Hf Hf O Hf O O Al O O O O O O O Al Hg O Hg Al O Hg Al Hg O", "tags": "110000110001111101010001101100011000100010010101110001001001010101101000212111222211222212122122111221111212222212121111211221222122111112122111111111111111111111", "positions_angstrom": [[0.591, 5.073, 11.269], [0.724, 1.24, 9.519], [7.84, 9.416, 5.82], [8.157, 5.403, 7.609], [1.144, 0.239, 6.066], [3.814, 4.537, 5.807], [6.347, 8.89, 10.767], [6.859, 0.853, 9.79], [5.002, 1.686, 6.342], [2.759, 5.348, 6.77], [5.724, 2.92, 5.596], [2.734, 3.93, 14.885], [4.438, 10.096, 10.114], [1.921, 4.793, 13.773], [8.818, 4.335, 12.614], [2.81, 5.911, 12.985], [7.448, 3.324, 9.117], [9.509, 5.318, 11.527], [1.737, 1.59, 8.188], [3.702, 3.985, 17.932], [8.158, 5.497, 5.981], [0.932, 2.723, 5.868], [3.029, 6.828, 6.188], [8.958, 5.122, 10.009], [10.37, 8.113, 11.712], [9.995, 9.21, 8.872], [1.11, 0.444, 10.954], [1.42, 3.706, 11.19], [6.322, 9.556, 6.386], [4.019, 7.942, 6.804], [8.679, 4.283, 8.659], [5.066, 5.411, 10.194], [9.403, 6.848, 12.114], [1.177, 5.092, 6.668], [6.14, 9.698, 8.004], [0.122, 8.522, 5.823], [1.583, 3.426, 12.821], [4.744, 5.787, 8.666], [5.435, 4.437, 6.05], [9.903, 0.354, 8.921], [2.684, 7.486, 12.493], [5.652, 0.36, 5.725], [0.051, 3.935, 6.446], [4.878, 4.031, 12.504], [9.838, 3.474, 7.841], [5.18, 2.776, 10.273], [8.956, 8.503, 7.859], [3.996, 7.742, 11.542], [0.554, 0.373, 12.554], [6.264, 2.245, 9.23], [4.578, 7.365, 8.24], [5.369, 8.294, 5.972], [9.338, 4.465, 5.492], [4.822, 9.148, 11.449], [8.583, 6.984, 5.581], [2.973, 9.179, 6.713], [0.55, 2.72, 10.227], [1.333, 9.26, 6.67], [5.412, 1.902, 7.887], [2.915, 3.885, 10.661], [9.041, 8.372, 6.238], [4.728, 9.894, 12.844], [1.845, 1.586, 6.569], [9.77, 8.573, 10.294], [5.596, 4.886, 7.613], [4.498, 4.052, 10.947], [6.001, 9.992, 9.582], [3.397, 1.702, 6.159], [10.379, 9.382, 12.722], [3.217, 5.222, 8.352], [0.969, 8.95, 8.227], [6.674, 5.241, 5.352], [6.492, 7.802, 23.222], [0.615, 5.52, 14.311], [10.449, 6.063, 23.595], [6.595, 9.626, 20.083], [8.215, 2.361, 17.624], [8.348, 2.633, 15.64], [2.391, 9.559, 23.642], [5.196, 9.551, 23.592], [2.709, 4.304, 21.818], [10.49, 4.315, 21.632], [4.065, 9.424, 19.952], [7.332, 0.548, 18.156], [2.391, 6.053, 23.636], [7.965, 0.805, 21.831], [6.491, 0.802, 23.218], [7.637, 9.556, 23.648], [10.377, 4.325, 19.545], [10.496, 0.806, 21.635], [5.918, 5.202, 17.533], [10.441, 2.566, 23.586], [2.715, 0.804, 21.827], [1.694, 8.401, 18.386], [5.246, 7.796, 21.633], [7.968, 7.809, 21.837], [2.834, 2.15, 18.224], [4.163, 6.116, 20.024], [9.275, 2.512, 20.04], [5.238, 4.301, 21.626], [2.385, 2.558, 23.637], [7.436, 8.011, 18.338], [5.694, 0.977, 19.512], [1.94, 0.408, 18.883], [8.509, 2.62, 13.678], [10.498, 7.82, 21.642], [5.505, 3.788, 15.029], [7.962, 4.31, 21.825], [3.829, 6.053, 22.109], [7.632, 2.555, 23.637], [9.08, 6.059, 22.121], [1.241, 4.308, 23.215], [3.32, 9.503, 17.978], [5.244, 0.798, 21.63], [4.42, 0.813, 18.009], [5.194, 6.047, 23.587], [5.591, 7.784, 19.571], [9.822, 1.266, 17.727], [0.294, 7.481, 19.44], [4.4, 4.793, 16.295], [5.19, 2.554, 23.584], [7.629, 6.243, 15.972], [3.182, 6.321, 15.964], [1.247, 7.809, 23.225], [1.242, 0.808, 23.22], [1.217, 2.832, 19.261], [3.831, 9.554, 22.114], [7.637, 6.052, 23.646], [9.075, 2.559, 22.112], [6.663, 5.953, 19.7], [10.447, 9.567, 23.606], [3.826, 2.555, 22.107], [4.16, 2.523, 20.015], [6.556, 2.807, 18.986], [4.707, 8.076, 17.814], [7.889, 6.079, 18.001], [1.248, 5.77, 19.406], [6.487, 4.303, 23.214], [0.131, 0.98, 19.457], [9.084, 9.559, 22.126], [2.716, 7.807, 21.83], [5.221, 4.465, 19.415], [9.246, 6.088, 20.012], [9.5, 9.594, 19.78], [2.463, 2.126, 14.708], [9.012, 4.269, 18.004], [4.009, 1.538, 14.128], [3.614, 9.721, 15.821], [1.384, 7.612, 11.531], [1.76, 0.653, 13.669], [9.914, 7.013, 17.649], [9.883, 1.429, 12.896], [7.916, 9.575, 18.924], [1.332, 6.652, 16.736], [2.215, 1.866, 16.397], [4.848, 7.939, 15.405], [5.267, 2.687, 13.69], [2.625, 8.544, 13.672], [9.278, 5.868, 15.023], [3.425, 10.152, 14.054], [5.604, 6.019, 13.758], [6.791, 2.051, 13.165]]}, "structure_after_r2SCAN": {"cell_angstrom": [10.5, 10.5, 29.0], "elements": "O Si O O O O O O Si Si O O O Si O O O Si O O Si O O O Si Si O Si Si Si Si O O O O O O Si Si O Si O Si O O O O O Si Si O O O Si O O O Si O O Si O Si O O Si Si O O O O O Hf O O O Hf O O O O O O O O O Hf O Hf O O O O O O O Hf O O O O O Hf O Hf O O O Hf O Hf Hf Hf O O O Hf O Hf Hf O O O Hf Hf O Hf O Hf O O Hf O O O Hf O Hf Hf Hf O Hf O O Al O O O O O O O Al Hg O Hg Al O Hg Al Hg O", "tags": "110000110001111101010001101100011000100010010101110001001001010101101000212111222211222212122122111221111212222212121111211221222122111112122111111111111111111111", "positions_angstrom": [[0.676, 4.949, 11.335], [0.771, 1.177, 9.489], [7.84, 9.416, 5.82], [8.157, 5.403, 7.609], [1.144, 0.239, 6.066], [3.814, 4.537, 5.807], [6.594, 8.748, 10.621], [6.997, 0.834, 9.725], [5.002, 1.686, 6.342], [2.759, 5.348, 6.77], [5.724, 2.92, 5.596], [3.408, 3.872, 14.514], [4.677, 10.083, 10.32], [2.336, 4.804, 13.746], [8.884, 4.264, 12.542], [2.854, 5.876, 12.683], [7.448, 3.324, 9.117], [9.611, 5.25, 11.48], [1.737, 1.59, 8.188], [4.034, 4.11, 17.462], [8.158, 5.497, 5.981], [0.932, 2.723, 5.868], [3.029, 6.828, 6.188], [9.046, 5.118, 9.986], [10.502, 8.032, 11.585], [9.995, 9.21, 8.872], [1.259, 0.25, 10.782], [1.518, 3.594, 11.254], [6.322, 9.556, 6.386], [4.019, 7.942, 6.804], [8.679, 4.283, 8.659], [5.129, 5.358, 10.156], [9.578, 6.767, 12.098], [1.177, 5.092, 6.668], [6.14, 9.698, 8.004], [0.122, 8.522, 5.823], [1.7, 3.379, 12.935], [4.744, 5.787, 8.666], [5.435, 4.437, 6.05], [9.903, 0.354, 8.921], [2.808, 7.431, 12.168], [5.652, 0.36, 5.725], [0.051, 3.935, 6.446], [5.138, 3.992, 12.405], [9.838, 3.474, 7.841], [5.209, 2.671, 10.252], [8.956, 8.503, 7.859], [4.181, 7.637, 11.31], [0.751, 0.209, 12.376], [6.308, 2.2, 9.201], [4.578, 7.365, 8.24], [5.369, 8.294, 5.972], [9.338, 4.465, 5.492], [5.139, 8.929, 11.425], [8.583, 6.984, 5.581], [2.973, 9.179, 6.713], [0.645, 2.606, 10.31], [1.333, 9.26, 6.67], [5.412, 1.902, 7.887], [3.007, 3.789, 10.735], [9.041, 8.372, 6.238], [5.185, 9.449, 12.95], [1.845, 1.586, 6.569], [9.737, 8.535, 10.273], [5.596, 4.886, 7.613], [4.61, 3.999, 10.906], [6.154, 9.963, 9.583], [3.397, 1.702, 6.159], [10.584, 9.236, 12.658], [3.217, 5.222, 8.352], [0.969, 8.95, 8.227], [6.674, 5.241, 5.352], [6.734, 7.886, 22.686], [1.286, 5.426, 14.793], [10.691, 6.147, 23.059], [6.886, 9.698, 19.575], [8.504, 2.422, 17.3], [8.632, 2.618, 15.309], [2.633, 9.643, 23.106], [5.438, 9.635, 23.055], [2.951, 4.388, 21.282], [10.732, 4.399, 21.096], [4.356, 9.536, 19.406], [7.512, 0.624, 17.63], [2.633, 6.138, 23.1], [8.207, 0.889, 21.295], [6.733, 0.886, 22.682], [7.879, 9.64, 23.112], [10.67, 4.405, 19.005], [10.738, 0.89, 21.099], [6.467, 5.174, 16.972], [10.683, 2.651, 23.05], [2.957, 0.888, 21.291], [1.924, 8.445, 17.781], [5.488, 7.88, 21.097], [8.21, 7.893, 21.301], [3.086, 2.276, 17.731], [4.415, 6.203, 19.45], [9.498, 2.589, 19.437], [5.48, 4.385, 21.089], [2.627, 2.642, 23.101], [7.602, 8.112, 17.774], [5.919, 1.026, 19.007], [2.199, 0.486, 18.362], [8.689, 2.397, 13.409], [10.74, 7.904, 21.106], [6.099, 3.482, 14.701], [8.204, 4.394, 21.289], [4.071, 6.137, 21.572], [7.874, 2.64, 23.101], [9.322, 6.143, 21.585], [1.483, 4.392, 22.679], [3.542, 9.643, 17.476], [5.486, 0.882, 21.094], [4.656, 0.936, 17.461], [5.436, 6.131, 23.051], [5.83, 7.899, 19.066], [10.034, 1.192, 17.26], [0.39, 7.652, 18.818], [4.922, 4.652, 15.821], [5.432, 2.638, 23.048], [7.998, 6.857, 15.196], [4.139, 6.319, 15.205], [1.489, 7.893, 22.689], [1.484, 0.892, 22.684], [1.47, 2.901, 18.772], [4.073, 9.639, 21.578], [7.879, 6.136, 23.11], [9.317, 2.643, 21.576], [6.932, 6.062, 19.234], [10.689, 9.651, 23.07], [4.068, 2.639, 21.571], [4.401, 2.613, 19.484], [6.817, 2.868, 18.565], [4.92, 8.127, 17.282], [8.203, 6.192, 17.615], [1.455, 5.897, 18.657], [6.729, 4.387, 22.677], [0.398, 1.038, 18.953], [9.326, 9.643, 21.59], [2.958, 7.891, 21.294], [5.522, 4.526, 18.969], [9.502, 6.165, 19.463], [9.757, 9.611, 19.202], [2.688, 2.134, 14.238], [9.325, 4.397, 17.465], [4.219, 1.415, 13.662], [3.724, 9.739, 15.455], [1.492, 7.534, 11.211], [1.979, 0.583, 13.39], [10.016, 7.197, 17.132], [10.102, 1.291, 12.645], [8.154, 9.662, 18.36], [2.39, 6.502, 16.718], [2.383, 2.038, 15.932], [5.4, 8.146, 15.054], [5.547, 2.495, 13.328], [2.737, 8.559, 13.268], [9.912, 6.34, 14.818], [3.589, 10.087, 13.744], [6.928, 5.374, 13.852], [7.019, 1.809, 12.75]]}, "run_times": ["melt and quench of 2 cells with the learned potential PET-MAD, 64 runs (162 atoms): 2,296 to 6,358 s each on 4 vCPUs (AMD EPYC, Intel Xeon).", "r²SCAN relaxation, 126 runs (162 atoms): 115 to 1,462 s each on 16 vCPUs (AMD EPYC, Intel Xeon).", "HSE06 single point, 4 runs (162 atoms): 617 to 666 s each on 16 vCPUs (AMD EPYC)."]}